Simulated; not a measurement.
{"formula": "RbMnBr2F", "space_group": "P4/mmm", "property": "magnetic ground state among collinear orders", "method": {"name": "r²SCAN+U+rVV10 (U = 1.7 eV on Mn)", "program": "dft", "known_error": "On oxides and halides with a U in our tests, it told rightly whether a magnet has a net moment or is an antiferromagnet in 158 of 184, missed measured ordered moments by 0.3 μB on average, and gave an order to 10 of 11 that really have none. Its competing phases and elements may have used any of our builds. Put on one zero, their energies agreed within 0.13 meV per atom in nine of ten, but about one magnetic run in fifty ended in another state."}, "notes": ["The moments are spins alone, and a site's is that within a sphere whose radius is about 0.4 of its atom's shortest bond.", "In our tests on five chlorides and bromides, the gap in r²SCAN with a U was up to 1.5 eV too narrow. We have tested no fluoride, whose gap may be several eV too narrow."], "caution": "Some of these results are doubtful; see the notes after them.", "values": {"magnetic_order": "antiferromagnetic", "kind_of_order_is_decided_in_this_method": true, "net_moment_μB_per_formula_unit": 0.0, "site_moments_μB": {"Mn": [4.11, -4.11]}, "list_of_orders": [{"order": "the ground state's order (spins opposed in all of the Mn–Mn pairs at 4.08 Å and all at 5.51 Å)", "energy_meV_per_magnetic_atom": -32}, {"order": "spins opposed in none of the Mn–Mn pairs at 4.08 Å and all at 5.51 Å", "energy_meV_per_magnetic_atom": -27}, {"order": "spins opposed in all of the Mn–Mn pairs at 4.08 Å and half at 5.51 Å", "energy_meV_per_magnetic_atom": -21}, {"order": "spins opposed in none of the Mn–Mn pairs at 4.08 Å and half at 5.51 Å", "energy_meV_per_magnetic_atom": -14.9}, {"order": "parallel spins", "energy_meV_per_magnetic_atom": 0}]}, "structure": {"cell": {"a": 5.514, "c": 4.084}, "sites": [["Rb", "1a", 0, 0, 0], ["Mn", "1d", 0.5, 0.5, 0.5], ["Br", "2e", 0, 0.5, 0.5], ["F", "1c", 0.5, 0.5, 0]], "relaxed_in": "r²SCAN+U+rVV10 (U = 1.7 eV on Mn)", "starting_structure": "a calculated one from the Alexandria database"}, "ground_state": {"method": "r²SCAN+U+rVV10", "program": "dft", "energy_above_hull_meV_per_atom": 25}, "notes_on_the_results": {"notes": ["By their coarse meshes of k-points, the list's energies can be several meV off.", "Spins are opposed in all of the Mn–Mn pairs at 4.08 Å and in all at 5.51 Å. The spins form alternating (111) layers, 2.8 Å apart. The pairs that Br or F bridges at over 140° are Mn–F–Mn at 4.08 Å (180°), all opposed; and Mn–Br–Mn at 5.51 Å (180°), all opposed.", "This is the lowest state found from six collinear starts. The list's distances and energies, per Mn, are from rougher runs with fewer k-points, on the structure relaxed from parallel spins. With the full k-points, and relaxed only where that promised a gain, this state lies 31 meV per Mn below parallel spins. Relaxing this order promised next to no gain, so its structure is the one to which the parallel start relaxed. The list leaves out further states, from −7.5 up."]}}